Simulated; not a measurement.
{"formula": "YSc3O6", "space_group": "P2_1/m", "property": "point defect", "of": {"defect": "O vacancy", "site": ["O", "2e", 0.465, 0.25, 0.102]}, "method": {"name": "DD-RSH-CAM supercell at one k-point, with the atoms held where r²SCAN left them after a search in PBEsol, and corrected for its size", "program": "VASP 6.6.1, with our DFT code for the band gap and the permittivities, and pydefect 0.10.1 for the correction", "known_error": "Seven anion vacancies' levels were 0.2 eV from measured ones on average."}, "notes": ["In our tests on nine oxides of Zn, Cd or main-group metals, DD-RSH-CAM's gap was always wider than the measured one, by 0.7 eV on average. So this gap may be too wide, and levels may lie nearer one edge or both than is given.", "The remaining notes are on the crystal's structure and ground state.", "The gap in r²SCAN is typically 20 to 30% too narrow, by our tests."], "caution": "Some of these results are doubtful; see the notes after them.", "values": {"host_band_gap_eV": 5.42, "stable_charges": [2, 1, 0], "further_charges_may_be_stable": true, "transition_levels": [{"charges": "+2/+1", "above_valence_band_eV": 4.19, "below_conduction_band_eV": 1.23}, {"charges": "+1/0", "above_valence_band_eV": 4.74, "below_conduction_band_eV": 0.68}]}, "structure": {"cell": {"a": 8.65, "b": 3.183, "c": 8.791, "beta": 108.04}, "sites": [["Y", "2e", 0.0567, 0.25, 0.1948], ["Sc", "2e", 0.1676, 0.25, 0.5907], ["Sc", "2e", 0.4519, 0.25, 0.3308], ["Sc", "2e", 0.677, 0.25, 0.0091], ["O", "2e", 0.1179, 0.25, 0.9559], ["O", "2e", 0.3975, 0.25, 0.5584], ["O", "2e", 0.465, 0.25, 0.102], ["O", "2e", 0.7219, 0.25, 0.7703], ["O", "2e", 0.7949, 0.25, 0.2573], ["O", "2e", 0.9243, 0.25, 0.5924]], "relaxed_in": "r²SCAN", "starting_structure": "a calculated one from the Alexandria database"}, "ground_state": {"method": "r²SCAN", "program": "our DFT code", "energy_above_hull_meV_per_atom": 42, "magnetic_order": "none"}, "notes_on_the_results": {"notes": ["Charges from +2 to 0 were calculated, in a supercell of 80 atoms whose images lie 10.2 Å apart. There, at one mean-value k-point, away from Γ, VASP relaxed eight defect structures with PBEsol, and then, with r²SCAN, the best at each charge that the defect held. A relaxation stops, often at its first step in the second functional, once it is predicted to gain under 4 meV more in the first or 8 meV in the second, and that gain is counted. One that runs out of steps may have up to 50 meV left. The size correction (after Kumagai and Oba) uses a static permittivity of 18 to 22 by axis. Of three sites it is on the one that is lowest at a charge of +2, by 0.61 and 1.00 eV in PBEsol. Its other charges were started only there, and on another site its levels may differ. Of the six sites that O has, only three were calculated.", "VASP then ran DD-RSH-CAM on three of the defect's structures and on the perfect cell, with the atoms held. Those are the states that were stable in r²SCAN or might become so, and the hybrid hasn't tested any other charge. The valence-band top is the perfect cell's highest level, moved by r²SCAN's step from its k-point to the true top, and the gap of 5.4 eV is DD-RSH-CAM's by our DFT code. DD-RSH-CAM's share of exact exchange falls from 100% at short range to 22% at long range, which is the inverse of the crystal's electronic permittivity, and is half way between at 0.3 Å.", "As the Fermi level rises through the gap, the defect's charge goes from +2 to +1, then 0. (+2/+1) lies 4.19 eV above the valence-band top and 1.23 eV below the conduction-band bottom. (+1/0) lies 4.74 eV above the valence-band top and 0.68 eV below the conduction-band bottom. No negative state was found to be stable in the gap.", "Counting from the valence-band top, the study from r²SCAN's energies, in HSE06's gap of 4.3 eV, has (+2/+1) at 3.30 eV; (+1/0) at 3.91 eV. That puts (+2/+1) 0.97 eV and (+1/0) 0.36 eV below HSE06's conduction-band bottom.", "At a charge of +2, its 4 nearest Sc (at first 2.05 to 2.23 Å away) move about 0.15 Å outwards. At a charge of +1, with one unpaired electron and 78% of the atoms' spin on three Sc, its 4 nearest Sc (at first 2.05 to 2.23 Å away) move about 0.05 Å outwards. At a charge of 0, its 4 nearest Sc (at first 2.05 to 2.23 Å away) move by under 0.05 Å on average.", "No run was made at a negative charge, since the search stops where PBEsol shows no level of the defect's own for more electrons, so such a state isn't ruled out."]}, "run_times": {"this_property": ["Our DFT code, r²SCAN DFPT permittivity and Born charges with their ground state (20 atoms, 48 k-points, further k-points of its own for the field's response): 3 s on one H100 GPU.", "Our DFT code, RPA@r²SCAN dielectric matrix at one q-point with its ground state (20 atoms, 3 k-points, 960 empty bands, 150 eV screening cutoff): 13 s on 16 vCPUs (AMD EPYC).", "Our DFT code, DD-RSH-CAM single point (20 atoms, 30 k-points): 44 s on 16 vCPUs (AMD EPYC).", "Our DFT code, r²SCAN single point (20 atoms, 48 k-points): 11 s on 4 vCPUs (Intel Xeon 6975P-C).", "Our DFT code, HSE06 single point (20 atoms, 30 k-points): 38 s on 16 vCPUs (Intel Xeon).", "Our DFT code, r²SCAN single point with band energies (20 atoms, 84 k-points, bands at 4 k-points): 5 s on 16 vCPUs (AMD EPYC).", "Our DFT code, r²SCAN DFPT Γ-point phonons, permittivity and Born charges with their ground state (20 atoms, 48 k-points, further k-points of its own for the field's response): 5 s on one H100 GPU.", "pydefect, finite-size charge corrections, 10 runs: 2 to 4 s each on 4 vCPUs, summing to 25 s.", "Its runs, timed or not, include those on the perfect crystal, and the semilocal search for the defect's structures."]}}